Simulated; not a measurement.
{"formula": "LaYRuPd", "space_group": "F-43m", "property": "optical response and colour of a metal", "method": {"name": "r²SCAN", "program": "dft", "known_error": "In our tests on 21 metals, its reflectance near 633 nm missed the measured one by 4 percentage points in the median, but by 19 to 28 in copper, TiN and AuAl₂, and in an earlier test by 38 in VN."}, "notes": ["The spectrum is that of independent particles, without local fields or spin–orbit coupling. The free electrons' damping isn't calculated, but taken as 0.1 eV. The transitions between bands are smeared by 0.1 eV, and their lifetimes, which would smooth peaks and dips, are left out.", "A reflectance is a flat surface's at normal incidence, and the colour is that of its mirror reflection in daylight. They and ε are means over polarisations. The film is free-standing and has that mean ε, and the sunlight is AM1.5G. The sphere is far smaller than the wavelength, and a value for a range is a mean over photon energy. The dip is the lowest clear local minimum from 390 to 750 nm, and its place is only rough.", "r²SCAN misplaces the f levels of La, so the transitions from or to them are unreliable.", "The lowest plasmon is taken as the first energy at which ε₁ rises through zero with an ε₂ under 2, or under 5 if that zero is sharp. The strongest peak of energy loss can lie far higher. Over 8 eV ε₁ often grazes zero, so the plasmon can be many eV wide, and another zero could have counted. Its energy hasn't been tested against measurement."], "values": {"unscreened_plasma_energy_of_free_electrons_eV": 3.57, "lowest_plasmon_eV": 10.28, "interband_onset_eV": null, "reflectance_percent": {"450 nm": 48, "550 nm": 52, "633 nm": 56, "650 nm": 57}, "permittivity_at_633_nm": {"ε1": -3.6, "ε2": 18}, "dip_in_reflectance": {"wavelength_nm": 400, "reflectance_percent": 44}, "interband_ε2": {"0.5 eV": 71, "0.75 eV": 52, "1 eV": 48, "1.25 eV": 31, "1.5 eV": 25, "2 eV": 17, "3 eV": 12, "5 eV": 7.8}, "plasmonic_quality_−ε1/ε2_at_633_nm": 0.2, "colour_CIELAB": {"L*": 77, "a*": 2, "b*": 4, "C*": 5}, "sunlight_absorbed_by_an_opaque_piece_percent": 41, "daylight_through_a_10_nm_film_percent": 28, "absorption_of_a_small_sphere_in_water_um2_per_um3": {"400 to 700 nm": 17, "700 to 1350 nm": 5.1}, "mean_interband_ε2_from_800_to_2500_nm": 43}, "structure": {"cell": {"a": 7.052}, "sites": [["La", "4a", 0, 0, 0], ["Y", "4b", 0.5, 0.5, 0.5], ["Ru", "4c", 0.25, 0.25, 0.25], ["Pd", "4d", 0.75, 0.75, 0.75]], "relaxed_in": "r²SCAN", "starting_structure": "a calculated one from the Alexandria database"}, "ground_state": {"method": "r²SCAN", "program": "dft", "energy_above_hull_meV_per_atom": 115, "magnetic_order": "none"}, "notes_on_the_results": {"notes": ["The mean ε₁ first rises through zero at 2.61 eV, but with an ε₂ of 14 that is too damped to count as a plasmon. The lowest zero that is sharp, or has little loss, is the plasmon at 10.28 eV.", "Up to 8 eV, the mean ε₂ of the transitions between bands has local peaks of 14 at 4.1 eV and 9.6 at 5.4 eV. It is already over 1 at 0.3 eV, the lowest energy that is looked at, so no onset is given. A clear window, in which it stays under 1 just above the plasmon, is looked for only where the plasmon lies under 5 eV.", "Between 0.5 and 5 eV, a small sphere of it in water absorbs with its most prominent peak at 4.72 eV, where its cross-section for each volume is 66 μm² per μm³ and ε is −1.9 + 7.3i. The sphere's plasmon needs ε₁ near −3.5 and a small ε₂."]}, "run_times": {"this_property": ["r²SCAN single point with independent-particle optics (4 atoms, 9×9×9 k-mesh, 83 bands, k·p interpolation between the k-points): 48 s on 4 vCPUs (Intel Xeon)."]}}